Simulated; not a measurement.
{"formula": "ScNi4Sb", "space_group": "F-43m", "property": "optical response and colour of a metal", "method": {"name": "r²SCAN", "program": "dft", "known_error": "In our tests on 21 metals, its reflectance near 633 nm missed the measured one by 4 percentage points in the median, but by 19 to 28 in copper, TiN and AuAl₂, and in an earlier test by 38 in VN."}, "notes": ["The spectrum is that of independent particles, without local fields or spin–orbit coupling. The free electrons' damping isn't calculated, but taken as 0.1 eV. The transitions between bands are smeared by 0.1 eV, and their lifetimes, which would smooth peaks and dips, are left out.", "A reflectance is a flat surface's at normal incidence, and the colour is that of its mirror reflection in daylight. They and ε are means over polarisations. The film is free-standing and has that mean ε, and the sunlight is AM1.5G. The sphere is far smaller than the wavelength, and a value for a range is a mean over photon energy. The dip is the lowest clear local minimum from 390 to 750 nm, and its place is only rough.", "These are the figures of the magnetic order that is given, and can change much with that order. The plasma energy and colour can be far off if the moments are false. Its magnetic order, with its orbitals, has less symmetry than the structure, and so adds to any difference between polarisations. Domains, or warmth, would average that part out.", "The lowest plasmon is taken as the first energy at which ε₁ rises through zero with an ε₂ under 2, or under 5 if that zero is sharp. The strongest peak of energy loss can lie far higher. Over 8 eV ε₁ often grazes zero, so the plasmon can be many eV wide, and another zero could have counted. Its energy hasn't been tested against measurement."], "caution": "The crystal's structure or ground state is in some doubt; see the notes after the results.", "structure": {"cell": {"a": 6.848}, "sites": [["Sc", "4a", 0, 0, 0], ["Ni", "16e", 0.6254, 0.6254, 0.6254], ["Sb", "4c", 0.25, 0.25, 0.25]], "relaxed_in": "r²SCAN", "starting_structure": "a calculated one from the Alexandria database"}, "values": {"unscreened_plasma_energy_of_free_electrons_eV": 1.61, "least_unscreened_plasma_energy_over_polarisations_eV": 1.56, "lowest_plasmon_eV": 14.91, "interband_onset_eV": null, "reflectance_percent": {"450 nm": 63, "550 nm": 63, "633 nm": 60, "650 nm": 59}, "permittivity_at_633_nm": {"ε1": 7.7, "ε2": 35}, "dip_in_reflectance": {"wavelength_nm": 670, "reflectance_percent": 58}, "interband_ε2": {"0.5 eV": 67, "0.75 eV": 28, "1 eV": 27, "1.25 eV": 54, "1.5 eV": 42, "2 eV": 36, "3 eV": 17, "5 eV": 8.1}, "colour_CIELAB": {"L*": 83, "a*": -2, "b*": -1, "C*": 2}, "sunlight_absorbed_by_an_opaque_piece_percent": 39, "daylight_through_a_10_nm_film_percent": 12, "absorption_of_a_small_sphere_in_water_um2_per_um3": {"400 to 700 nm": 10, "700 to 1350 nm": 2.9}, "mean_interband_ε2_from_800_to_2500_nm": 40}, "ground_state": {"method": "r²SCAN", "program": "dft", "energy_above_hull_meV_per_atom": 152, "magnetic_order": "antiferromagnetic", "kind_of_order_is_decided_in_this_method": false}, "notes_on_the_results": {"notes": ["The DFT code found the electrons' ground state again for the spectrum, with its own PAW datasets, at the structure that an earlier build had relaxed. Its warning of lost_moment is only that some moments ended smaller than they began. We checked that they keep the ground state's order, and roughly its sizes. The spectrum's ε₁ includes, at each photon energy, the part from the empty bands above those that are summed, and from the atoms' cores where their datasets allow that.", "The free electrons' plasma energy is 1.61 eV (1.7 at 55° from a, 1.6 at 42° from c and 1.6 at 36° from b). With the transitions between bands, the lowest plasmon lies at 14.91 eV, where the mean ε₁ rises through zero and ε₂, with the free electrons' part, is 1.2.", "Up to 8 eV, the mean ε₂ of the transitions between bands has local peaks of 58 at 1.3 eV and 9.0 at 5.9 eV. It is already over 1 at 0.3 eV, the lowest energy that is looked at, so no onset is given. A clear window, in which it stays under 1 just above the plasmon, is looked for only where the plasmon lies under 5 eV.", "The absorption of a small sphere of it in water has no strong, clear peak between 0.5 and 5 eV, but rises to 62 μm² per μm³ by 5 eV. The sphere's plasmon needs ε₁ near −3.5 and a small ε₂.", "From 0.55 eV to 0.65 eV, ε₁ is negative for one polarisation and positive for another. But to count as hyperbolic it has to be larger in size than ε₂ in both, and no such range is 0.05 eV wide. Within that stretch it comes nearest at 0.60 eV, where ε is −2.2 + 50i at 55° from a and 7.0 + 55i at 45° from a.", "ε₁ only grazes zero at the plasmon of 14.91 eV, so a small change in ε₁ would remove that crossing. At energies just above the plasmon it stays under 0.01, and it turns negative again at 15.01 eV. Its widest positive stretch after that is from 16.73 eV to the spectrum's end, at 24.00 eV.", "The remaining notes are on the crystal's structure and ground state.", "The magnetic order is undecided, since the lowest states are too close to rank with confidence. DFT often gives a metal weak moments that the real one lacks, so this one's may not be real.", "In its magnetic order, a distortion strains the crystal by up to 0.3%, which is averaged out in the structure that is given."]}, "run_times": {"this_property": ["r²SCAN single point with independent-particle optics (12 atoms, 500 k-points, 102 empty bands, k·p interpolation between the k-points, spin-polarised): 4.2 min on 16 vCPUs (Intel Xeon)."]}}